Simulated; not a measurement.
{"formula": "TaCuGaAl", "space_group": "Pmmm", "property": "plasma frequency and Fermi velocity", "method": {"name": "r²SCAN", "program": "The DFT code and BoltzTraP2 26.3.1", "known_error": "In our tests on 28 metals, its plasma frequencies missed the measured ones by 13% in the median and were mostly too high, most of all in the magnets Fe and FeSn, at 1.7 and 2.6 times the measured."}, "notes": ["BoltzTraP2 interpolated the bands from 559 irreducible k-points. The sums over the Fermi surface are at 300 K, without spin–orbit coupling. The plasma frequency is Drude's, unscreened. All electrons are taken to have one mean free path λ, which isn't calculated. Correlations that make electrons heavier are left out."], "values": {"plasma_frequency_eV": 5.11, "rms_fermi_velocity_1e5_m_per_s": 8.04, "resistivity_times_mean_free_path_1e-16_ohm_m2": 16.4, "lowest_plasma_frequency_eV": 4.94, "highest_plasma_frequency_eV": 5.3, "resistivity_times_mean_free_path_along_best_axis_1e-16_ohm_m2": 15.6, "resistivity_times_mean_free_path_along_worst_axis_1e-16_ohm_m2": 17.3}, "structure": {"cell": {"a": 3.79, "b": 3.887, "c": 3.958}, "sites": [["Ta", "1a", 0, 0, 0], ["Cu", "1g", 0, 0.5, 0.5], ["Ga", "1f", 0.5, 0.5, 0], ["Al", "1d", 0.5, 0, 0.5]], "relaxed_in": "r²SCAN", "starting_structure": "a calculated one from the Alexandria database"}, "ground_state": {"method": "r²SCAN", "program": "dft", "energy_above_hull_meV_per_atom": 62, "magnetic_order": "none"}, "notes_on_the_results": {"notes": ["The plasma frequency is 5.30 eV along a, 5.10 along b and 4.94 along c, with a root mean square of 5.11. On their own k-mesh, these sums have 0.23 states per eV and atom at the Fermi level.", "The resistivity times λ is 15.6 × 10⁻¹⁶ Ω m² along a, 16.5 along b and 17.3 along c, with a harmonic mean of 16.4."]}, "run_times": {"this_property": ["r²SCAN single point with band energies, 3 runs (4 atoms, 686 k-points): from 9 s (bands at 219 k-points) to 11 s (bands at 559 k-points) on 4 vCPUs (AMD EPYC), summing to 30 s.", "BoltzTraP2, band interpolation and Boltzmann transport, 2 runs (4 atoms): 6 s (2 bands, 219 irreducible k-points) and 8 s (3 bands, 559 irreducible k-points) on 4 vCPUs (Intel Xeon).", "Together these used 2.9 vCPU-minutes."]}}